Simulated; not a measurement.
{"formula": "Fe5Ni7", "space_group": "C2/m", "property": "surface energy and work function", "of": {"face": "(3 1 2)", "termination": "Fe5Ni7, with Fe5Ni7 at 2.04 Å beneath it as cut"}, "method": {"name": "r²SCAN on a slab", "program": "dft", "known_error": "In our r²SCAN tests on four faces of Fe and Ni, work functions were 0.25 to 1.0 eV too low, and Fe's mean surface energy matched measurement; other magnets' are untested."}, "notes": ["The slab was started in the crystal's magnetic order, and no other was tried at the face.", "The surface stress is rough: in our test on one face of a metal, it went from 0.8 to 1.9 N/m with the mesh and the thickness.", "The moments are sizes, for each element's outermost atoms, however deep those lie. Each is within a sphere whose radius is about 0.4 of its atom's shortest bond, so a change in that bond at the face changes the value by that alone.", "The slab is bare and stoichiometric. A learned potential (PET-OMat) chose its cut and starting positions, from which r²SCAN relaxed it. A reconstruction may have been missed, and no other thickness was tried.", "The remaining notes are on the crystal's structure and ground state.", "r²SCAN puts the magnetic metals Cr, Fe and Co too low in energy beside many of their compounds, so one that has been made can seem unstable, most of all where that element is among its competing phases.", "r²SCAN can give a metal moments that are too large, or that the real one lacks, and can choose the wrong order."], "structure": {"cell": {"a": 10.682, "b": 3.446, "c": 7.235, "beta": 90.55}, "sites": [["Fe", "2a", 0, 0, 0], ["Fe", "4i", 0.1683, 0, 0.2432], ["Fe", "4i", 0.3382, 0, 0.4922], ["Ni", "2c", 0, 0, 0.5], ["Ni", "4i", 0.1658, 0, 0.7507], ["Ni", "4i", 0.3327, 0, 0.9988], ["Ni", "4i", 0.4977, 0, 0.7497]], "relaxed_in": "r²SCAN", "starting_structure": "a calculated one from the Alexandria database", "slab": {"atoms": 72, "thickness_A": 12.2, "surface_cell": {"a": 7.43, "b": 9.2, "gamma": 107.0}}}, "values": {"surface_energy_J_per_m2": 2.18, "work_function_eV": 4.96, "tensile_surface_stress_averaged_over_directions_N_per_m": 2.6, "outer_atoms_move_out_from_slab_middle_A": {"Fe": 0.05, "Ni": -0.07}, "moment_within_spheres_of_topmost_atoms_μB": {"Fe": 3.17, "Ni": 0.8}, "their_moment_within_spheres_in_the_crystal_μB": {"Fe": 3.0, "Ni": 0.74}}, "ground_state": {"method": "r²SCAN", "program": "dft", "energy_above_hull_meV_per_atom": 46, "magnetic_order": "ferromagnetic"}, "notes_on_the_results": {"notes": ["The cut breaks 24.5 Fe–Ni (2.44 to 2.51 Å), 19.9 Ni–Ni (2.47 to 2.56 Å) and 10.7 Fe–Fe (2.50 to 2.58 Å) bonds per nm², for the two new faces together."]}, "run_times": {"this_property": ["The learned potential PET-OMat, first guess at the structure, which DFT may not use (12 atoms): 9 s on 4 vCPUs (AMD EPYC).", "The learned potential PET-OMat, screening and relaxations of candidate slabs, 3 runs (at most 96 atoms): from 25 s (1 face) to 2.4 min (15 faces) on 16 vCPUs, summing to 4.4 min.", "r²SCAN relaxation in a fixed cell, 2 runs (72 atoms, 20 k-points, spin-polarised, cell with vacuum, 4 steps): 9 s each on one H100 GPU.", "r²SCAN relaxation in a fixed cell (24 atoms, 121 k-points, spin-polarised, cell with vacuum, 4 steps): 3.5 min on 16 vCPUs (AMD EPYC).", "r²SCAN single point (72 atoms, 48 k-points, spin-polarised, cell with vacuum): 12 s on one H100 GPU.", "r²SCAN single point, 2 runs (12 atoms, 1,536 k-points, spin-polarised): 3.9 to 5.8 min each on 4 vCPUs (Intel Xeon 6975P-C).", "r²SCAN single point, 3 runs (spin-polarised): from 49 s (12 atoms, 2,304 k-points) to 10 min (24 atoms, 256 k-points, cell with vacuum) on 16 vCPUs, summing to 17 min.", "r²SCAN relaxation in a fixed cell (24 atoms, 121 k-points, spin-polarised, cell with vacuum, 5 steps): 2.3 min on 16 vCPUs (Intel Xeon).", "r²SCAN single point (24 atoms, 256 k-points, spin-polarised, cell with vacuum): 3.9 min on 16 vCPUs (Intel Xeon).", "Together these used 8.8 vCPU-hours and 29 s of an H100.", "These runs were for 4 cuts of its faces together."]}}